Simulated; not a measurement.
{"material": "amorphous Ta₀.₆P₀.₄O₂.₅ on Si", "family": "amorphous insulators on silicon, germanium and other cubic channels", "design": {"channel": "Si", "host": "Ta", "guest": "P", "share": 0.4, "nitrogen": 0}, "what": "one periodic stack of amorphous Ta₀.₆P₀.₄O₂.₅ and Si(001), with two interfaces", "formula": "Ta19O96P13Si88", "method": "A stack is periodic, with two abrupt interfaces on Si(001), and has no native oxide, interlayer, hydrogen or fixed charge. The insulator has just enough extra anions to take the electrons of the faces' cut bonds. The insulator was melted and quenched between the faces by the learned potential PET-MAD, with every mass set to 25 u, under restraints that keep the channel whole, its back bonds free of anions, the anions apart and the film unpolarised. Then r²SCAN relaxed it for up to about eight steps at one k-point, with the channel's inner planes held, and lined up the two sides by the potentials at their atoms. The insulator's edges are medians over 6 cells of the glass alone, which PET-MAD quenched and r²SCAN relaxed. They are from PBE0 with 1/ε∞ of exact exchange, in one snapshot of PET-MAD's zero-point and 300 K vibrations. The channel's edges are HSE06's at r²SCAN's lattice, with the valence edge raised as spin–orbit coupling raises r²SCAN's. The code is our DFT code, but for the channel's lattice and spin–orbit shift and the glass's ε∞, which are VASP's.", "check_against_measurements": {"summary": "This method failed its check, against internal photoemission from one group on 12 channels and photoemission from seven groups on silicon. Between channels, a change in the insulator's conduction edge over the channel's valence edge was 0.68 eV off (root mean square), where 0.5 was allowed and predicting no change gives 0.70. A change of insulator was 0.69 eV off for electrons, against 0.64, and 0.87 for holes, against 0.92. Without silica, both were about twice as far off as predicting no change. Against internal photoemission, the conduction edges of insulators other than silica lay 0.5 eV too low on silicon, on average, and 0.5 eV too high on germanium. Barriers for holes were 0.7 eV too high on average, and Al₂O₃'s and HfO₂'s on silicon 0.9 to 2.3 eV too high. Nine of the alloy channels weren't compared, SiGe among them. The channel's gap, which the barrier for electrons subtracts, is unchecked, as are the density, the permittivity and the bonds.", "properties": {}}, "caveats": ["The potential feels no long-range field, and it sets where the ions near the interface end up, and so the interface's dipole. Melting eight pairs again in r²SCAN moved their mean barriers by up to 0.7 eV, and the standard errors leave that out.", "A stack has a gap if r²SCAN gives it over 0.3 eV at its one k-point. The others are averaged in, and the mean is unsound if they are the majority.", "By our own rule, a cell is partly crystallised if its cations' strongest Bragg peak is over half a perfect crystal's. Glassy ones have 0.15 to 0.4 of it, and some lie between.", "The hybrid's gaps of these glasses can miss those of real films by about 2 eV either way. Silica's is 9.9 eV against a measured 8.9 (Afanas'ev and Stesmans, 2000)."], "against_photoemission": "This very pair wasn't compared. In the check's Ta₂O₅ on Si, the barrier for holes is 0.53 eV above one group's measured value. This design may miss by another amount.", "this_stack": {"electron_barrier_ev": 1.549, "hole_barrier_ev": 3.638, "r2scan_gap_at_one_k_point_ev": 0.044}, "mean_of_all_stacks": {"electron_barrier_ev": 1.195, "hole_barrier_ev": 3.993, "percent_with_a_gap": 60.0}, "partly_crystallised": false, "strongest_bragg_peak_of_the_cations": 0.301, "mean_atom_of_the_channel_faces": {"bonds_to_insulator_anions": 2.125, "bonds_to_insulator_cations": 0.0, "bonds_along_the_face": 0.0, "share_with_under_four_bonds": 0.0}, "largest_force_left_ev_angstrom": 0.55, "quench_ps": 13.8, "structure_from_learned_potential": {"lattice_angstrom": [[10.88, 0.0, 0.0], [0.0, 10.88, 0.0], [0.0, 0.0, 33.476]], "sites_fractional": [["Si", 0.0238, 0.0376, 0.407], ["Si", 0.2407, 0.2362, 0.4116], ["Si", 0.9786, 0.4802, 0.4114], ["Si", 0.2757, 0.7792, 0.408], ["Si", 0.4822, 0.9801, 0.4004], ["Si", 0.7661, 0.269, 0.3979], ["Si", 0.5328, 0.5085, 0.4056], ["Si", 0.7245, 0.7252, 0.4014], ["Si", 0.127, 0.378, 0.3701], ["Si", 0.3712, 0.129, 0.3656], ["Si", 0.1246, 0.8794, 0.3686], ["Si", 0.3752, 0.6208, 0.3704], ["Si", 0.6238, 0.3756, 0.3599], ["Si", 0.8815, 0.1262, 0.3625], ["Si", 0.6229, 0.8707, 0.3618], ["Si", 0.8775, 0.619, 0.366], ["Si", 0.0068, 0.2561, 0.325], ["Si", 0.2479, 0.0005, 0.3254], ["Si", 0.0005, 0.7515, 0.3271], ["Si", 0.2496, 0.5006, 0.3277], ["Si", 0.4959, 0.2478, 0.3239], ["Si", 0.7519, 0.9994, 0.3245], ["Si", 0.4939, 0.7436, 0.3248], ["Si", 0.7528, 0.5026, 0.3232], ["Si", 0.125, 0.125, 0.2844], ["Si", 0.375, 0.375, 0.2844], ["Si", 0.125, 0.625, 0.2844], ["Si", 0.375, 0.875, 0.2844], ["Si", 0.625, 0.125, 0.2844], ["Si", 0.875, 0.375, 0.2844], ["Si", 0.625, 0.625, 0.2844], ["Si", 0.875, 0.875, 0.2844], ["Si", 0.0, 0.0, 0.2437], ["Si", 0.25, 0.25, 0.2437], ["Si", 0.0, 0.5, 0.2437], ["Si", 0.25, 0.75, 0.2437], ["Si", 0.5, 0.0, 0.2437], ["Si", 0.75, 0.25, 0.2437], ["Si", 0.5, 0.5, 0.2437], ["Si", 0.75, 0.75, 0.2437], ["Si", 0.125, 0.375, 0.2031], ["Si", 0.375, 0.125, 0.2031], ["Si", 0.125, 0.875, 0.2031], ["Si", 0.375, 0.625, 0.2031], ["Si", 0.625, 0.375, 0.2031], ["Si", 0.875, 0.125, 0.2031], ["Si", 0.625, 0.875, 0.2031], ["Si", 0.875, 0.625, 0.2031], ["Si", 0.0, 0.25, 0.1625], ["Si", 0.25, 0.0, 0.1625], ["Si", 0.0, 0.75, 0.1625], ["Si", 0.25, 0.5, 0.1625], ["Si", 0.5, 0.25, 0.1625], ["Si", 0.75, 0.0, 0.1625], ["Si", 0.5, 0.75, 0.1625], ["Si", 0.75, 0.5, 0.1625], ["Si", 0.125, 0.125, 0.1219], ["Si", 0.375, 0.375, 0.1219], ["Si", 0.125, 0.625, 0.1219], ["Si", 0.375, 0.875, 0.1219], ["Si", 0.625, 0.125, 0.1219], ["Si", 0.875, 0.375, 0.1219], ["Si", 0.625, 0.625, 0.1219], ["Si", 0.875, 0.875, 0.1219], ["Si", 0.0059, 0.001, 0.08], ["Si", 0.2571, 0.2379, 0.0819], ["Si", 0.997, 0.5016, 0.0816], ["Si", 0.2514, 0.7453, 0.0804], ["Si", 0.5028, 0.0007, 0.0808], ["Si", 0.7442, 0.2567, 0.0781], ["Si", 0.5007, 0.4977, 0.0784], ["Si", 0.7446, 0.7549, 0.0842], ["Si", 0.1242, 0.3632, 0.0471], ["Si", 0.3797, 0.1143, 0.037], ["Si", 0.1373, 0.8739, 0.0389], ["Si", 0.3607, 0.6088, 0.0378], ["Si", 0.625, 0.3859, 0.0314], ["Si", 0.8749, 0.1274, 0.0411], ["Si", 0.6352, 0.8822, 0.0427], ["Si", 0.8627, 0.6318, 0.0444], ["Si", 0.9985, 0.2613, 0.0027], ["Si", 0.2992, 0.9491, 0.9947], ["Si", 0.9806, 0.7659, 0.0066], ["Si", 0.248, 0.4551, 0.9999], ["Si", 0.4708, 0.2672, 0.9962], ["Si", 0.7827, 0.9736, 0.0018], ["Si", 0.4584, 0.6999, 0.9835], ["Si", 0.7202, 0.5646, 0.9941], ["Ta", 0.4141, 0.3782, 0.4897], ["O", 0.052, 0.5576, 0.6461], ["O", 0.801, 0.8831, 0.8925], ["O", 0.4841, 0.4671, 0.7426], ["O", 0.9443, 0.1355, 0.5543], ["O", 0.725, 0.7492, 0.8188], ["O", 0.3624, 0.8891, 0.7581], ["O", 0.1534, 0.3921, 0.8421], ["O", 0.4152, 0.6283, 0.9415], ["O", 0.9981, 0.4432, 0.8974], ["O", 0.6823, 0.2239, 0.9053], ["O", 0.9479, 0.0095, 0.4476], ["P", 0.79, 0.1997, 0.8233], ["O", 0.2076, 0.7712, 0.8313], ["O", 0.7682, 0.8008, 0.4417], ["Ta", 0.8191, 0.7227, 0.8664], ["O", 0.8612, 0.3789, 0.4048], ["P", 0.5504, 0.173, 0.9102], ["O", 0.2535, 0.3815, 0.7409], ["Ta", 0.1043, 0.7776, 0.876], ["O", 0.3402, 0.517, 0.4871], ["O", 0.0633, 0.9915, 0.6149], ["O", 0.1343, 0.898, 0.7662], ["O", 0.0533, 0.6941, 0.7295], ["O", 0.0746, 0.2034, 0.7549], ["P", 0.0965, 0.6899, 0.465], ["O", 0.0987, 0.3579, 0.5321], ["P", 0.7085, 0.1867, 0.6331], ["O", 0.9488, 0.3812, 0.7802], ["O", 0.3603, 0.3641, 0.9845], ["O", 0.6268, 0.6219, 0.4166], ["O", 0.4378, 0.6964, 0.7245], ["Ta", 0.2994, 0.3175, 0.8583], ["P", 0.0475, 0.4734, 0.61], ["O", 0.5885, 0.8737, 0.7384], ["O", 0.5574, 0.1924, 0.4947], ["Ta", 0.548, 0.3569, 0.7812], ["O", 0.6846, 0.3351, 0.7428], ["O", 0.1716, 0.2158, 0.5866], ["O", 0.6639, 0.253, 0.8145], ["Ta", 0.5814, 0.6563, 0.8335], ["O", 0.1581, 0.4829, 0.9622], ["O", 0.1072, 0.6065, 0.5007], ["O", 0.6665, 0.6621, 0.885], ["Ta", 0.9764, 0.4392, 0.8391], ["O", 0.7392, 0.0357, 0.9606], ["O", 0.8888, 0.8737, 0.9886], ["Ta", 0.0002, 0.1567, 0.6015], ["O", 0.2222, 0.8501, 0.6993], ["O", 0.4043, 0.8424, 0.9817], ["O", 0.4277, 0.648, 0.8668], ["Ta", 0.2672, 0.2179, 0.7603], ["O", 0.4494, 0.2297, 0.8846], ["P", 0.7603, 0.3555, 0.7034], ["O", 0.5167, 0.4184, 0.443], ["O", 0.6064, 0.6648, 0.9847], ["Ta", 0.6952, 0.4017, 0.5567], ["O", 0.3835, 0.8799, 0.4175], ["O", 0.7123, 0.2053, 0.4391], ["O", 0.7795, 0.0786, 0.8447], ["P", 0.3498, 0.6004, 0.9014], ["O", 0.6184, 0.0924, 0.6247], ["O", 0.8527, 0.5533, 0.847], ["O", 0.5103, 0.1952, 0.9548], ["O", 0.817, 0.8372, 0.529], ["Ta", 0.1141, 0.0914, 0.9247], ["O", 0.8647, 0.607, 0.5111], ["Ta", 0.8512, 0.895, 0.4785], ["O", 0.4891, 0.7458, 0.7946], ["O", 0.9874, 0.8097, 0.6557], ["O", 0.2527, 0.0636, 0.7286], ["O", 0.251, 0.633, 0.772], ["Ta", 0.332, 0.5467, 0.7334], ["O", 0.7266, 0.0266, 0.4843], ["Ta", 0.9865, 0.5198, 0.9468], ["O", 0.7627, 0.7662, 0.6065], ["O", 0.5736, 0.0363, 0.9016], ["O", 0.0329, 0.6766, 0.9724], ["O", 0.848, 0.15, 0.6313], ["O", 0.874, 0.2882, 0.8459], ["O", 0.6962, 0.2481, 0.676], ["O", 0.2222, 0.7506, 0.4538], ["O", 0.9798, 0.7864, 0.8319], ["P", 0.9491, 0.2599, 0.7583], ["O", 0.8313, 0.3646, 0.5252], ["P", 0.0584, 0.8499, 0.6175], ["O", 0.183, 0.7876, 0.6255], ["O", 0.046, 0.5717, 0.8068], ["P", 0.2394, 0.925, 0.7377], ["O", 0.1337, 0.132, 0.4194], ["O", 0.3071, 0.2783, 0.4521], ["O", 0.2423, 0.0047, 0.9537], ["Ta", 0.0996, 0.7201, 0.7878], ["O", 0.1851, 0.4449, 0.5944], ["O", 0.2559, 0.5879, 0.6846], ["O", 0.3311, 0.4626, 0.8963], ["O", 0.6983, 0.301, 0.6032], ["O", 0.0028, 0.7965, 0.5794], ["P", 0.4836, 0.8024, 0.7514], ["P", 0.2002, 0.332, 0.5625], ["O", 0.8918, 0.2718, 0.7162], ["O", 0.4407, 0.229, 0.7593], ["Ta", 0.9688, 0.4762, 0.5118], ["Ta", 0.124, 0.7051, 0.6789], ["O", 0.7295, 0.5551, 0.5732], ["O", 0.2263, 0.6704, 0.903], ["O", 0.4136, 0.3773, 0.8207], ["O", 0.8603, 0.1689, 0.7824], ["O", 0.1076, 0.9358, 0.894], ["O", 0.6104, 0.5073, 0.8106], ["O", 0.1984, 0.2004, 0.8942], ["O", 0.0805, 0.1767, 0.9728], ["O", 0.9807, 0.5418, 0.5755], ["O", 0.5522, 0.04, 0.439], ["O", 0.9714, 0.6841, 0.9003], ["Ta", 0.7724, 0.0486, 0.9049], ["Ta", 0.846, 0.7051, 0.5678], ["O", 0.9883, 0.4341, 0.4588], ["O", 0.0602, 0.6225, 0.4259], ["O", 0.9386, 0.1013, 0.9114], ["O", 0.2608, 0.1947, 0.8143], ["O", 0.0052, 0.795, 0.4732], ["O", 0.81, 0.5574, 0.955], ["P", 0.6342, 0.1206, 0.467], ["O", 0.3245, 0.3267, 0.5435], ["O", 0.5539, 0.4161, 0.5273], ["O", 0.9404, 0.3773, 0.9782], ["O", 0.988, 0.348, 0.6165]]}, "structure_after_r2scan": {"lattice_angstrom": [[10.88, 0.0, 0.0], [0.0, 10.88, 0.0], [0.0, 0.0, 33.476]], "sites_fractional": [["Si", 0.0281, 0.0409, 0.4065], ["Si", 0.242, 0.2398, 0.4111], ["Si", 0.9775, 0.4845, 0.4099], ["Si", 0.2795, 0.7859, 0.4085], ["Si", 0.4836, 0.9859, 0.4013], ["Si", 0.7689, 0.2679, 0.3981], ["Si", 0.5303, 0.5112, 0.4057], ["Si", 0.718, 0.7298, 0.4023], ["Si", 0.1262, 0.3786, 0.37], ["Si", 0.3723, 0.1318, 0.3657], ["Si", 0.1272, 0.8821, 0.3686], ["Si", 0.3739, 0.624, 0.3709], ["Si", 0.6241, 0.3764, 0.3612], ["Si", 0.8805, 0.1234, 0.3626], ["Si", 0.6202, 0.8738, 0.362], ["Si", 0.874, 0.6255, 0.3673], ["Si", 0.0062, 0.2549, 0.3252], ["Si", 0.2498, 0.0025, 0.3253], ["Si", 0.0013, 0.7527, 0.3273], ["Si", 0.2497, 0.5012, 0.3277], ["Si", 0.498, 0.2491, 0.324], ["Si", 0.7514, 0.9985, 0.3243], ["Si", 0.4937, 0.7441, 0.3249], ["Si", 0.7532, 0.5034, 0.324], ["Si", 0.125, 0.125, 0.2844], ["Si", 0.375, 0.375, 0.2844], ["Si", 0.125, 0.625, 0.2844], ["Si", 0.375, 0.875, 0.2844], ["Si", 0.625, 0.125, 0.2844], ["Si", 0.875, 0.375, 0.2844], ["Si", 0.625, 0.625, 0.2844], ["Si", 0.875, 0.875, 0.2844], ["Si", 0.0, 0.0, 0.2437], ["Si", 0.25, 0.25, 0.2437], ["Si", 0.0, 0.5, 0.2437], ["Si", 0.25, 0.75, 0.2437], ["Si", 0.5, 0.0, 0.2437], ["Si", 0.75, 0.25, 0.2437], ["Si", 0.5, 0.5, 0.2437], ["Si", 0.75, 0.75, 0.2437], ["Si", 0.125, 0.375, 0.2031], ["Si", 0.375, 0.125, 0.2031], ["Si", 0.125, 0.875, 0.2031], ["Si", 0.375, 0.625, 0.2031], ["Si", 0.625, 0.375, 0.2031], ["Si", 0.875, 0.125, 0.2031], ["Si", 0.625, 0.875, 0.2031], ["Si", 0.875, 0.625, 0.2031], ["Si", 0.0, 0.25, 0.1625], ["Si", 0.25, 0.0, 0.1625], ["Si", 0.0, 0.75, 0.1625], ["Si", 0.25, 0.5, 0.1625], ["Si", 0.5, 0.25, 0.1625], ["Si", 0.75, 0.0, 0.1625], ["Si", 0.5, 0.75, 0.1625], ["Si", 0.75, 0.5, 0.1625], ["Si", 0.125, 0.125, 0.1219], ["Si", 0.375, 0.375, 0.1219], ["Si", 0.125, 0.625, 0.1219], ["Si", 0.375, 0.875, 0.1219], ["Si", 0.625, 0.125, 0.1219], ["Si", 0.875, 0.375, 0.1219], ["Si", 0.625, 0.625, 0.1219], ["Si", 0.875, 0.875, 0.1219], ["Si", 0.0082, 0.9987, 0.0802], ["Si", 0.2585, 0.2367, 0.0824], ["Si", 0.9989, 0.4992, 0.0823], ["Si", 0.2524, 0.7443, 0.0806], ["Si", 0.5023, 0.0007, 0.081], ["Si", 0.7461, 0.2554, 0.0782], ["Si", 0.5012, 0.4967, 0.0787], ["Si", 0.7471, 0.7519, 0.0844], ["Si", 0.1258, 0.3616, 0.048], ["Si", 0.3812, 0.1152, 0.0371], ["Si", 0.1386, 0.8714, 0.0387], ["Si", 0.3604, 0.607, 0.0385], ["Si", 0.6271, 0.3854, 0.0322], ["Si", 0.878, 0.1258, 0.0415], ["Si", 0.6412, 0.8862, 0.0443], ["Si", 0.867, 0.6288, 0.0455], ["Si", 0.0051, 0.2552, 0.0039], ["Si", 0.3014, 0.9501, 0.9965], ["Si", 0.9824, 0.7619, 0.0069], ["Si", 0.2502, 0.4534, 0.0014], ["Si", 0.4741, 0.2686, 0.9972], ["Si", 0.788, 0.9734, 0.0021], ["Si", 0.462, 0.7012, 0.9861], ["Si", 0.7224, 0.5632, 0.9968], ["Ta", 0.4051, 0.389, 0.4896], ["O", 0.0513, 0.577, 0.6448], ["O", 0.8072, 0.8935, 0.8906], ["O", 0.4934, 0.4703, 0.7422], ["O", 0.9068, 0.1607, 0.5577], ["O", 0.7316, 0.7605, 0.8166], ["O", 0.4055, 0.906, 0.7479], ["O", 0.1625, 0.401, 0.845], ["O", 0.4248, 0.6354, 0.9424], ["O", 0.9991, 0.4568, 0.8973], ["O", 0.6914, 0.2312, 0.9071], ["O", 0.9563, 0.0161, 0.4486], ["P", 0.8002, 0.2092, 0.8227], ["O", 0.2251, 0.7689, 0.8301], ["O", 0.7504, 0.8067, 0.4431], ["Ta", 0.8304, 0.735, 0.8632], ["O", 0.874, 0.369, 0.4029], ["P", 0.5592, 0.18, 0.9109], ["O", 0.2661, 0.3835, 0.7378], ["Ta", 0.1183, 0.7874, 0.8738], ["O", 0.3244, 0.5237, 0.4863], ["O", 0.0288, 0.0121, 0.6193], ["O", 0.1788, 0.8974, 0.7654], ["O", 0.07, 0.704, 0.7292], ["O", 0.0839, 0.2045, 0.7525], ["P", 0.0942, 0.6901, 0.4597], ["O", 0.0787, 0.3793, 0.529], ["P", 0.6926, 0.2132, 0.6396], ["O", 0.9696, 0.3864, 0.7802], ["O", 0.3629, 0.3642, 0.9854], ["O", 0.6255, 0.622, 0.4172], ["O", 0.4515, 0.6971, 0.7206], ["Ta", 0.3095, 0.325, 0.8589], ["P", 0.0382, 0.4928, 0.6086], ["O", 0.6283, 0.8478, 0.7355], ["O", 0.5646, 0.1994, 0.4968], ["Ta", 0.558, 0.3661, 0.782], ["O", 0.7071, 0.3638, 0.7475], ["O", 0.1435, 0.2299, 0.5829], ["O", 0.6716, 0.2569, 0.8146], ["Ta", 0.589, 0.6678, 0.8325], ["O", 0.1595, 0.4806, 0.9638], ["O", 0.0865, 0.627, 0.5001], ["O", 0.6819, 0.6715, 0.8831], ["Ta", 0.988, 0.4491, 0.8383], ["O", 0.7461, 0.0347, 0.9605], ["O", 0.8897, 0.8695, 0.9897], ["Ta", 0.976, 0.1797, 0.6028], ["O", 0.2465, 0.8546, 0.6957], ["O", 0.411, 0.8453, 0.9854], ["O", 0.4397, 0.6605, 0.8679], ["Ta", 0.2791, 0.2232, 0.7585], ["O", 0.4593, 0.2392, 0.8856], ["P", 0.7748, 0.3836, 0.7067], ["O", 0.5124, 0.4275, 0.4449], ["O", 0.6111, 0.6684, 0.9885], ["Ta", 0.6783, 0.421, 0.5608], ["O", 0.3869, 0.8856, 0.4198], ["O", 0.7187, 0.2147, 0.4413], ["O", 0.7942, 0.0892, 0.8449], ["P", 0.3599, 0.6108, 0.9019], ["O", 0.6008, 0.1168, 0.6398], ["O", 0.8663, 0.5668, 0.8437], ["O", 0.5178, 0.199, 0.9557], ["O", 0.8702, 0.8608, 0.5273], ["Ta", 0.1267, 0.0957, 0.9248], ["O", 0.8312, 0.631, 0.515], ["Ta", 0.8544, 0.901, 0.4749], ["O", 0.4978, 0.7499, 0.791], ["O", 0.9891, 0.8423, 0.6712], ["O", 0.2719, 0.0702, 0.7262], ["O", 0.2678, 0.6297, 0.7703], ["Ta", 0.3431, 0.5504, 0.7299], ["O", 0.7274, 0.0298, 0.4841], ["Ta", 0.9867, 0.5127, 0.9491], ["O", 0.6778, 0.8076, 0.5774], ["O", 0.5818, 0.0443, 0.9014], ["O", 0.029, 0.6736, 0.9713], ["O", 0.8307, 0.1762, 0.6367], ["O", 0.8802, 0.3015, 0.8453], ["O", 0.6905, 0.2917, 0.68], ["O", 0.2193, 0.7583, 0.4537], ["O", 0.9968, 0.7976, 0.8274], ["P", 0.9615, 0.267, 0.7572], ["O", 0.8151, 0.3892, 0.5296], ["P", 0.0211, 0.8738, 0.6277], ["O", 0.1477, 0.8084, 0.6242], ["O", 0.0644, 0.5782, 0.8066], ["P", 0.2718, 0.9301, 0.7335], ["O", 0.1362, 0.1357, 0.4199], ["O", 0.305, 0.2836, 0.4523], ["O", 0.2486, 0.0014, 0.9542], ["Ta", 0.1162, 0.7262, 0.7864], ["O", 0.1728, 0.4554, 0.5923], ["O", 0.2622, 0.5969, 0.6822], ["O", 0.341, 0.4731, 0.8964], ["O", 0.6737, 0.3126, 0.6056], ["O", 0.9313, 0.8088, 0.6003], ["P", 0.5098, 0.7981, 0.7467], ["P", 0.1787, 0.3453, 0.559], ["O", 0.8999, 0.2855, 0.716], ["O", 0.4532, 0.2365, 0.7605], ["Ta", 0.9461, 0.5046, 0.5127], ["Ta", 0.1345, 0.7179, 0.6773], ["O", 0.721, 0.569, 0.5819], ["O", 0.2374, 0.6824, 0.9038], ["O", 0.4264, 0.3849, 0.822], ["O", 0.8706, 0.1789, 0.782], ["O", 0.1242, 0.9467, 0.8909], ["O", 0.6186, 0.5171, 0.8118], ["O", 0.212, 0.2081, 0.8954], ["O", 0.0933, 0.1748, 0.9745], ["O", 0.9743, 0.5616, 0.5745], ["O", 0.5524, 0.0552, 0.4385], ["O", 0.9804, 0.7059, 0.8969], ["Ta", 0.7822, 0.057, 0.9051], ["Ta", 0.8093, 0.731, 0.5657], ["O", 0.947, 0.4714, 0.4591], ["O", 0.0907, 0.6019, 0.4236], ["O", 0.9492, 0.1047, 0.9135], ["O", 0.2691, 0.209, 0.8131], ["O", 0.9894, 0.7831, 0.4567], ["O", 0.8098, 0.552, 0.9572], ["P", 0.6378, 0.128, 0.4678], ["O", 0.3043, 0.333, 0.5414], ["O", 0.5377, 0.4326, 0.5304], ["O", 0.942, 0.3673, 0.9784], ["O", 0.9739, 0.3707, 0.6179]]}, "definitions": "The barrier for holes is the channel's valence edge less the insulator's, and that for electrons is the insulator's conduction edge less the channel's. By our own rule, the glass's valence edge passes over one filled level for every 20 anions, which in oxides usually puts it 0.2 to 0.7 eV under the highest, and with nitrogen can put it further. Its conduction edge passes over up to as many empty levels that are spread over fewer than ten atoms.", "run_times": ["r²SCAN and HSE06 on the channel's crystal in our DFT code (8 atoms): 26 s on 16 vCPUs (Intel Xeon).", "melt, quench and vibrations of the glass with PET-MAD, 6 runs (105 atoms): 2,458 to 2,575 s each on 4 vCPUs (AMD EPYC).", "r²SCAN relaxation of the glass in our DFT code, 6 runs (105 atoms): 384 to 1,016 s each on 16 vCPUs (AMD EPYC, Intel Xeon).", "levels of the glass in our DFT code, once with HSE06 and twice with dielectric-dependent PBE0, 6 runs (105 atoms): 274 to 601 s each on 16 vCPUs (AMD EPYC, Intel Xeon).", "melt and quench of the insulator on the channel with PET-MAD, 10 runs (216 atoms): 609 to 1,135 s each on 16 vCPUs (AMD EPYC, Intel Xeon).", "r²SCAN relaxation of the stack in our DFT code, 10 runs (216 atoms): 138 to 379 s each on 16 vCPUs (AMD EPYC, Intel Xeon)."]}